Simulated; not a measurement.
{"material": "amorphous SiO₂/largely crystalline HfO₂ with an oxide layer of 50% B and 50% Sc, at 10.9×10¹⁴ cations/cm²", "family": "thinner and thicker dipole layers between amorphous silica and largely crystalline hafnia", "design": {"dopant": "Sc", "codopant": "B", "share": 50, "cations": 12}, "added_cations_1e14_per_cm2": {"B": 5.44, "Sc": 5.44}, "method": "Learned potentials made this structure. NEP89 quenched the two films, and PET-MAD relaxed them, and then, with every mass set to 25 u, melted the middle of the stack at 5000 K, held it at 3200 K for 4.5 ps, cooled it to 1400 K in 9 ps and then to 100 K, and relaxed it. r²SCAN at 500 eV (PAW, Γ point, dipole correction) then relaxed it for up to 12 steps, towards 0.12 eV/Å. Atoms tagged 0 stayed where the potentials put them, and those tagged 2 moved as one body. The undoped stacks' and crystalline oxides' values were calculated beforehand in the DFT code, with the same PAW files. A threshold shift is the vacuum step of a blank, which is the same stack with a layer of HfO₂, less this stack's. The blank's layer has as many cations as this one. What HSE06 adds to the blank is taken from a blank with eight. No cell was tested for whether bonds still join the silica to the hafnia.", "check_against_measurements": "At this dose the method failed its check. With La, Al and Y, mean shifts from the blank were 0.37 V off, where predicting no shift gives 0.29, though the three came out in the measured order. From the stack with no layer, which wasn't the check's zero, they were 0.20 V off. The measured values were interpolated or scaled from other doses, and the other elements and quantities are unchecked at this one. No measured shift was compared for B. Measured with Sc alone, in other stacks: −0.05 V for a whole film of its oxide, with fixed charge taken out (Adachi et al., ECS Transactions 11(4), 157, 2007).", "limits": "There is no silicon channel, gate metal or fixed charge, and the layer was put at the interface by hand. The potentials have no explicit long-range electrostatics. PET-MAD's energies favour large dipoles more than r²SCAN's do, so it probably exaggerates differences between layers. The slab's free faces can set its gap. The melt's height is fixed by an assumed volume for each oxide, which the added thickness mostly repeats.", "note": "This is one small glass. Its step scatters from glass to glass by 0.6 to 1.2 V, depending on the layer, so only the mean of many is a prediction. A state's shares are as the DFT code divides it among the atoms, and another division would give other shares.", "zero_of_the_shifts": "The blank only adds HfO₂ to HfO₂, which should shift nothing, yet its vacuum step lies 0.41 ± 0.05 V from that of the stack with no layer, for an unknown cause. So the zero of these shifts is unsure by about that much, and those from the blank were mostly more negative than the measured ones. This layer's mean shift is negative from the blank and positive from the stack with no layer, so the calculation doesn't show which way it moves a threshold.", "threshold_shift_of_all_cells_V": {"mean": -0.246, "standard_error": 0.081, "cells": 127, "mean_from_the_stack_with_no_layer": 0.161}, "r2SCAN": {"vacuum_step_hafnia_less_silica_eV": -1.516, "slab_gap_eV": 4.073, "highest_filled_state_shares": {"O": 0.96, "Si": 0.0, "Hf": 0.04, "B": 0.0, "Sc": 0.0}, "lowest_empty_state_shares": {"O": 0.29, "Si": 0.0, "Hf": 0.14, "B": 0.01, "Sc": 0.55}, "threshold_shift_V": -0.312, "largest_force_left_eV_per_angstrom": 0.105, "dopants": {"B": {"effective_coordination_number": 3.26, "oxygen_bond_angstrom": 1.403, "share_of_its_oxygens_on_Si": 0.39, "share_of_its_oxygens_on_Hf": 0.39}, "Sc": {"effective_coordination_number": 4.33, "oxygen_bond_angstrom": 2.056, "share_of_its_oxygens_on_Si": 0.15, "share_of_its_oxygens_on_Hf": 0.67}}, "Si_O_Si_bridges": 42, "oxygens_on_one_Si": 12, "O_O_bonds": 0}, "structure_from_the_learned_potentials": {"cell_angstrom": [10.5, 10.5, 30.0], "elements": "O Si O O O O Si O O O Si O O O Si O O Si O Si O Si O O O Si O Si Si O Si Si O O O O Si O O O O O Si O O O O O Si Si Si Si O O O O O O O O Si O O Si Si Si O O Si O Si O O Hf O Hf Hf Hf Hf O Hf O Hf Hf O O Hf O Hf O Hf O Hf O O Hf O O O Hf O Hf O O O O O O O O O O Hf O O O O O O O O O O O Hf Hf Hf O Hf O O Hf O O O O Hf O Hf O Hf O O O B Sc O O O B O B O O O B O Sc O O O O O O Sc Sc O Sc Sc O O B O B", "tags": "010100001001101001000101011101000010001111011110110101011011111010010011112211221221121212112222111112212221122121222111122212211112121112222121111111111111111111111111111111", "positions_angstrom": [[2.121, 7.28, 5.341], [6.393, 9.173, 9.974], [10.264, 1.556, 8.076], [3.807, 5.256, 13.938], [2.691, 8.242, 7.83], [8.355, 8.876, 6.895], [4.831, 10.38, 6.224], [0.05, 10.174, 6.115], [5.119, 4.402, 11.072], [6.27, 8.581, 8.463], [0.687, 0.964, 6.852], [1.698, 9.401, 15.025], [1.221, 2.579, 10.187], [10.127, 7.461, 5.712], [9.476, 8.592, 13.4], [0.096, 8.623, 8.128], [5.405, 4.219, 6.491], [5.242, 5.806, 10.299], [1.073, 3.748, 7.681], [0.381, 2.865, 8.835], [3.674, 9.359, 5.646], [9.065, 4.514, 10.609], [3.021, 3.514, 5.818], [7.856, 8.637, 10.468], [0.8, 4.905, 5.357], [5.22, 4.718, 14.65], [8.727, 7.364, 12.583], [2.365, 5.059, 13.173], [0.868, 6.426, 5.924], [2.064, 6.424, 12.383], [1.425, 3.586, 6.105], [3.498, 0.993, 8.447], [4.831, 1.484, 5.75], [4.603, 10.494, 7.817], [5.685, 2.115, 11.808], [6.742, 6.724, 6.734], [9.913, 8.779, 6.665], [4.023, 2.496, 8.049], [3.669, 0.998, 10.057], [2.89, 8.779, 11.432], [8.623, 1.782, 13.991], [8.862, 6.084, 10.267], [6.857, 8.356, 6.977], [3.808, 6.499, 10.464], [1.29, 4.893, 14.371], [9.52, 3.673, 9.307], [5.248, 8.61, 10.955], [1.055, 6.288, 7.543], [2.537, 7.239, 11.065], [8.007, 7.166, 11.129], [1.317, 7.613, 8.433], [8.14, 0.393, 14.733], [0.813, 2.128, 5.702], [0.244, 9.213, 12.636], [2.126, 0.716, 7.595], [4.406, 10.432, 12.243], [2.239, 3.711, 12.307], [6.137, 9.443, 5.981], [7.742, 3.867, 11.336], [1.35, 7.255, 9.987], [4.994, 0.874, 11.05], [10.378, 4.47, 11.574], [6.525, 6.469, 11.052], [5.452, 5.758, 7.104], [6.239, 3.619, 11.929], [3.242, 7.932, 6.313], [4.287, 6.706, 6.497], [6.224, 0.278, 10.139], [4.372, 2.923, 6.506], [5.309, 5.519, 8.711], [0.847, 3.171, 11.662], [8.279, 9.674, 13.65], [4.202, 9.889, 21.038], [4.198, 0.745, 19.369], [2.602, 3.278, 22.638], [4.352, 4.692, 23.124], [5.658, 3.537, 17.698], [0.757, 0.49, 19.654], [4.352, 9.94, 23.137], [6.106, 5.804, 22.844], [5.987, 5.813, 20.469], [9.601, 3.275, 22.642], [0.852, 4.69, 23.124], [2.735, 3.578, 20.329], [4.699, 7.377, 20.583], [2.602, 0.552, 22.841], [9.314, 8.105, 20.569], [4.351, 8.566, 24.609], [2.442, 10.301, 16.792], [7.848, 3.317, 24.597], [5.827, 9.837, 16.814], [4.057, 8.946, 16.178], [9.603, 2.024, 24.226], [2.601, 8.526, 22.654], [4.348, 3.32, 24.595], [0.853, 9.938, 23.137], [9.788, 9.387, 19.056], [1.967, 7.032, 19.34], [0.911, 9.423, 21.008], [9.613, 4.03, 20.34], [4.26, 0.756, 17.341], [7.854, 4.69, 23.127], [0.852, 6.124, 24.655], [0.726, 8.491, 16.949], [4.353, 0.881, 24.654], [6.099, 3.28, 22.64], [6.1, 8.528, 22.654], [5.208, 9.236, 18.695], [7.588, 10.216, 17.992], [0.853, 0.88, 24.656], [0.855, 3.319, 24.595], [7.106, 8.308, 16.377], [2.602, 7.271, 24.233], [5.678, 6.137, 15.335], [7.858, 6.124, 24.658], [9.602, 0.547, 22.846], [6.104, 0.553, 22.844], [0.938, 4.365, 21.018], [9.536, 3.845, 18.216], [0.883, 0.98, 17.741], [2.426, 1.576, 20.258], [9.603, 5.802, 22.84], [9.6, 8.524, 22.653], [4.352, 6.125, 24.653], [6.059, 9.065, 20.466], [7.851, 9.938, 23.139], [6.102, 2.028, 24.225], [7.452, 2.658, 18.332], [2.784, 8.354, 20.448], [7.974, 9.787, 20.996], [2.099, 1.222, 13.551], [2.603, 2.029, 24.223], [4.343, 4.707, 20.978], [2.601, 5.804, 22.839], [1.86, 3.762, 18.567], [9.774, 1.881, 20.062], [9.045, 9.016, 17.086], [7.852, 0.879, 24.659], [9.604, 7.27, 24.233], [0.852, 8.566, 24.609], [6.104, 7.273, 24.235], [6.085, 0.772, 20.027], [7.848, 8.564, 24.611], [7.78, 4.663, 20.929], [8.278, 3.614, 17.715], [7.956, 0.879, 19.505], [8.993, 6.981, 17.508], [0.826, 5.235, 16.609], [2.274, 1.754, 15.874], [4.356, 9.012, 11.974], [0.313, 2.3, 14.789], [1.265, 5.735, 15.442], [9.25, 0.061, 15.864], [4.431, 2.834, 19.076], [7.629, 4.333, 16.765], [1.618, 1.745, 14.669], [7.361, 7.413, 20.261], [4.007, 7.452, 14.86], [6.164, 4.103, 13.496], [4.307, 8.303, 13.235], [2.536, 9.833, 18.902], [4.924, 3.706, 15.882], [10.398, 2.119, 12.455], [6.657, 0.496, 15.369], [0.944, 3.001, 17.088], [2.035, 9.86, 13.021], [10.059, 8.071, 14.898], [7.194, 6.383, 16.904], [0.449, 6.546, 18.16], [9.889, 6.276, 19.952], [1.805, 7.026, 15.292], [9.916, 2.082, 13.728], [5.928, 5.383, 18.466], [0.898, 8.27, 15.512]]}, "structure_after_r2SCAN": {"cell_angstrom": [10.5, 10.5, 30.0], "elements": "O Si O O O O Si O O O Si O O O Si O O Si O Si O Si O O O Si O Si Si O Si Si O O O O Si O O O O O Si O O O O O Si Si Si Si O O O O O O O O Si O O Si Si Si O O Si O Si O O Hf O Hf Hf Hf Hf O Hf O Hf Hf O O Hf O Hf O Hf O Hf O O Hf O O O Hf O Hf O O O O O O O O O O Hf O O O O O O O O O O O Hf Hf Hf O Hf O O Hf O O O O Hf O Hf O Hf O O O B Sc O O O B O B O O O B O Sc O O O O O O Sc Sc O Sc Sc O O B O B", "tags": "010100001001101001000101011101000010001111011110110101011011111010010011112211221221121212112222111112212221122121222111122212211112121112222121111111111111111111111111111111", "positions_angstrom": [[2.121, 7.28, 5.341], [6.377, 9.038, 10.002], [10.264, 1.556, 8.076], [3.811, 5.064, 13.903], [2.691, 8.242, 7.83], [8.355, 8.876, 6.895], [4.831, 10.38, 6.224], [0.05, 10.174, 6.115], [5.194, 4.143, 10.941], [6.27, 8.581, 8.463], [0.687, 0.964, 6.852], [1.796, 9.092, 15.003], [1.232, 2.517, 10.158], [10.127, 7.461, 5.712], [9.517, 8.354, 13.42], [0.096, 8.623, 8.128], [5.405, 4.219, 6.491], [5.222, 5.626, 10.317], [1.073, 3.748, 7.681], [0.381, 2.865, 8.835], [3.674, 9.359, 5.646], [9.052, 4.372, 10.66], [3.021, 3.514, 5.818], [7.8, 8.448, 10.541], [0.8, 4.905, 5.357], [5.217, 4.503, 14.621], [8.699, 7.148, 12.645], [2.36, 4.884, 13.151], [0.868, 6.426, 5.924], [1.98, 6.257, 12.402], [1.425, 3.586, 6.105], [3.498, 0.993, 8.447], [4.831, 1.484, 5.75], [4.603, 10.494, 7.817], [5.654, 1.923, 11.903], [6.742, 6.724, 6.734], [9.913, 8.779, 6.665], [4.023, 2.496, 8.049], [3.672, 0.949, 10.06], [2.868, 8.577, 11.371], [8.717, 1.546, 14.016], [8.793, 5.927, 10.327], [6.857, 8.356, 6.977], [3.745, 6.201, 10.567], [1.3, 4.637, 14.347], [9.52, 3.629, 9.313], [5.193, 8.406, 10.888], [1.055, 6.288, 7.543], [2.487, 7.033, 11.064], [7.939, 6.984, 11.211], [1.317, 7.613, 8.433], [8.236, 0.17, 14.776], [0.813, 2.128, 5.702], [0.277, 8.963, 12.642], [2.126, 0.716, 7.595], [4.358, 10.224, 12.208], [2.274, 3.55, 12.266], [6.137, 9.443, 5.981], [7.774, 3.635, 11.366], [1.33, 7.132, 9.96], [4.956, 0.73, 11.079], [10.367, 4.314, 11.623], [6.459, 6.279, 11.17], [5.452, 5.758, 7.104], [6.254, 3.412, 11.91], [3.242, 7.932, 6.313], [4.287, 6.706, 6.497], [6.211, 0.129, 10.219], [4.372, 2.923, 6.506], [5.309, 5.519, 8.711], [0.862, 3.03, 11.654], [8.337, 9.444, 13.703], [4.304, 9.493, 21.008], [4.298, 0.382, 19.36], [2.71, 2.838, 22.605], [4.46, 4.253, 23.091], [5.702, 3.168, 17.633], [0.852, 0.108, 19.623], [4.46, 9.5, 23.104], [6.215, 5.365, 22.81], [6.085, 5.417, 20.424], [9.709, 2.835, 22.609], [0.96, 4.25, 23.091], [2.829, 3.182, 20.307], [4.808, 6.996, 20.525], [2.71, 0.113, 22.808], [9.416, 7.73, 20.531], [4.459, 8.126, 24.576], [2.548, 9.987, 16.768], [7.956, 2.877, 24.563], [5.932, 9.539, 16.798], [4.162, 8.668, 16.149], [9.711, 1.584, 24.192], [2.709, 8.086, 22.621], [4.457, 2.881, 24.561], [0.961, 9.498, 23.104], [9.913, 8.975, 19.014], [2.097, 6.67, 19.267], [1.013, 9.016, 20.971], [9.725, 3.661, 20.274], [4.367, 0.458, 17.325], [7.962, 4.25, 23.094], [0.96, 5.684, 24.621], [0.809, 8.195, 16.925], [4.461, 0.442, 24.621], [6.207, 2.84, 22.607], [6.208, 8.088, 22.621], [5.295, 8.917, 18.665], [7.687, 9.851, 18.011], [0.961, 0.44, 24.622], [0.963, 2.879, 24.561], [7.188, 7.997, 16.342], [2.711, 6.831, 24.2], [5.69, 5.907, 15.317], [7.966, 5.684, 24.624], [9.71, 0.107, 22.813], [6.212, 0.113, 22.81], [1.034, 3.968, 20.998], [9.589, 3.451, 18.158], [0.979, 0.627, 17.732], [2.516, 1.189, 20.242], [9.712, 5.363, 22.806], [9.708, 8.084, 22.619], [4.46, 5.686, 24.62], [6.165, 8.677, 20.421], [7.959, 9.498, 23.106], [6.211, 1.588, 24.191], [7.492, 2.287, 18.271], [2.894, 7.974, 20.397], [8.082, 9.4, 20.959], [2.158, 0.967, 13.544], [2.711, 1.589, 24.19], [4.448, 4.315, 20.951], [2.709, 5.365, 22.805], [1.898, 3.366, 18.575], [9.874, 1.497, 20.021], [9.128, 8.689, 17.044], [7.961, 0.439, 24.626], [9.712, 6.831, 24.2], [0.961, 8.126, 24.576], [6.212, 6.834, 24.202], [6.17, 0.418, 20.036], [7.956, 8.125, 24.577], [7.896, 4.264, 20.884], [8.32, 3.249, 17.668], [8.03, 0.549, 19.502], [9.063, 6.639, 17.448], [0.938, 4.909, 16.619], [2.352, 1.447, 15.872], [4.315, 8.806, 11.916], [0.403, 2.064, 14.8], [1.326, 5.434, 15.446], [9.343, -0.196, 15.901], [4.513, 2.481, 19.055], [7.683, 3.992, 16.725], [1.695, 1.483, 14.667], [7.461, 7.024, 20.205], [4.031, 7.214, 14.82], [6.171, 3.95, 13.455], [4.245, 8.099, 13.186], [2.646, 9.468, 18.862], [4.928, 3.475, 15.837], [10.467, 1.948, 12.462], [6.766, 0.286, 15.436], [0.982, 2.657, 17.079], [2.084, 9.608, 13.01], [10.128, 7.81, 14.896], [7.257, 6.058, 16.86], [0.541, 6.263, 18.113], [10.004, 5.911, 19.893], [1.865, 6.727, 15.304], [10.002, 1.869, 13.74], [5.992, 5.002, 18.432], [0.977, 7.98, 15.494]]}, "run_times": ["melt and quench of 2 cells with the learned potential PET-MAD, 64 runs (174 atoms): 3,039 to 5,379 s each on 4 vCPUs (AMD EPYC).", "r²SCAN relaxation, 127 runs (174 atoms): 98 to 826 s each on 16 vCPUs (AMD EPYC, Intel Xeon).", "HSE06 single point, 4 runs (174 atoms): 584 to 919 s each on 16 vCPUs (AMD EPYC, Intel Xeon)."]}